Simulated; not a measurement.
{"material": "amorphous Y₀.₇Sm₀.₃O₁.₅ on GaAs", "family": "amorphous insulators on silicon, germanium and other cubic channels", "design": {"channel": "GaAs", "host": "Y", "guest": "Sm", "share": 0.3, "nitrogen": 0}, "what": "one periodic stack of amorphous Y₀.₇Sm₀.₃O₁.₅ and GaAs(001), with two interfaces", "formula": "Ga48Sm15Y35As40O87", "method": "A stack is periodic, with two abrupt interfaces on GaAs(001), and has no native oxide, interlayer, hydrogen or fixed charge. Both of the channel's faces end in Ga. The insulator has just enough extra anions to take the electrons of the faces' cut bonds. The insulator was melted and quenched between the faces by the learned potential PET-MAD, with every mass set to 25 u, under restraints that keep the channel whole, its back bonds free of anions, the anions apart and the film unpolarised. Then r²SCAN relaxed it for up to about eight steps at one k-point, with the channel's inner planes held, and lined up the two sides by the potentials at their atoms. The insulator's edges are medians over 6 cells of the glass alone, which PET-MAD quenched and r²SCAN relaxed. They are from PBE0 with 1/ε∞ of exact exchange, in one snapshot of PET-MAD's zero-point and 300 K vibrations. The channel's edges are HSE06's at r²SCAN's lattice, with the valence edge raised as spin–orbit coupling raises r²SCAN's. The code is our DFT code, but for the channel's lattice and spin–orbit shift and the glass's ε∞, which are VASP's.", "check_against_measurements": {"summary": "This method failed its check, against internal photoemission from one group on 12 channels and photoemission from seven groups on silicon. Between channels, a change in the insulator's conduction edge over the channel's valence edge was 0.68 eV off (root mean square), where 0.5 was allowed and predicting no change gives 0.70. A change of insulator was 0.69 eV off for electrons, against 0.64, and 0.87 for holes, against 0.92. Without silica, both were about twice as far off as predicting no change. Against internal photoemission, the conduction edges of insulators other than silica lay 0.5 eV too low on silicon, on average, and 0.5 eV too high on germanium. Barriers for holes were 0.7 eV too high on average, and Al₂O₃'s and HfO₂'s on silicon 0.9 to 2.3 eV too high. Nine of the alloy channels weren't compared, SiGe among them. The channel's gap, which the barrier for electrons subtracts, is unchecked, as are the density, the permittivity and the bonds.", "properties": {}}, "known_limit": "Where our DFT code holds a lanthanide's 4f shell in the core, it uses pslibrary's PAW files with an added f projector. That projector was set by agreement with VASP, so a repeat in VASP isn't wholly independent.", "caveats": ["The potential feels no long-range field, and it sets where the ions near the interface end up, and so the interface's dipole. Melting eight pairs again in r²SCAN moved their mean barriers by up to 0.7 eV, and the standard errors leave that out.", "A stack has a gap if r²SCAN gives it over 0.3 eV at its one k-point. The others are averaged in, and the mean is unsound if they are the majority.", "The learned potential treated Sm as Y. DFT has Sm with its 4f shell in the core, so the edges leave out any 4f levels.", "By our own rule, a cell is partly crystallised if its cations' strongest Bragg peak is over half a perfect crystal's. Glassy ones have 0.15 to 0.4 of it, and some lie between.", "The hybrid's gaps of these glasses can miss those of real films by about 2 eV either way. Silica's is 9.9 eV against a measured 8.9 (Afanas'ev and Stesmans, 2000)."], "this_stack": {"electron_barrier_ev": 1.741, "hole_barrier_ev": 2.604, "r2scan_gap_at_one_k_point_ev": 1.868}, "mean_of_all_stacks": {"electron_barrier_ev": 1.853, "hole_barrier_ev": 2.492, "percent_with_a_gap": 100.0}, "partly_crystallised": false, "strongest_bragg_peak_of_the_cations": 0.203, "mean_atom_of_the_channel_faces": {"bonds_to_insulator_anions": 2.0, "bonds_to_insulator_cations": 0.0, "bonds_along_the_face": 0.0, "share_with_under_four_bonds": 0.0}, "largest_force_left_ev_angstrom": 0.044, "quench_ps": 13.8, "structure_from_learned_potential": {"lattice_angstrom": [[11.336, 0.0, 0.0], [0.0, 11.336, 0.0], [0.0, 0.0, 32.784]], "sites_fractional": [["Ga", 0.9862, 0.9915, 0.4295], ["Ga", 0.2742, 0.2895, 0.4406], ["Ga", 0.0398, 0.5327, 0.4349], ["Ga", 0.2642, 0.713, 0.4415], ["Ga", 0.5245, 0.0381, 0.4314], ["Ga", 0.739, 0.234, 0.4297], ["Ga", 0.5009, 0.472, 0.4307], ["Ga", 0.7665, 0.7623, 0.4262], ["As", 0.1319, 0.3805, 0.3931], ["As", 0.3735, 0.1413, 0.3922], ["As", 0.1443, 0.8743, 0.3965], ["As", 0.3871, 0.6199, 0.3895], ["As", 0.6331, 0.3708, 0.3856], ["As", 0.877, 0.1271, 0.3867], ["As", 0.6223, 0.8822, 0.3897], ["As", 0.8828, 0.6198, 0.3889], ["Ga", 0.0035, 0.2557, 0.3466], ["Ga", 0.2524, 0.0031, 0.349], ["Ga", 0.0107, 0.7578, 0.3485], ["Ga", 0.2542, 0.5019, 0.3463], ["Ga", 0.4978, 0.25, 0.3448], ["Ga", 0.7503, 0.9997, 0.345], ["Ga", 0.5004, 0.754, 0.3462], ["Ga", 0.7547, 0.5027, 0.3445], ["As", 0.125, 0.125, 0.3026], ["As", 0.375, 0.375, 0.3026], ["As", 0.125, 0.625, 0.3026], ["As", 0.375, 0.875, 0.3026], ["As", 0.625, 0.125, 0.3026], ["As", 0.875, 0.375, 0.3026], ["As", 0.625, 0.625, 0.3026], ["As", 0.875, 0.875, 0.3026], ["Ga", 0.0, 0.0, 0.2593], ["Ga", 0.25, 0.25, 0.2593], ["Ga", 0.0, 0.5, 0.2593], ["Ga", 0.25, 0.75, 0.2593], ["Ga", 0.5, 0.0, 0.2593], ["Ga", 0.75, 0.25, 0.2593], ["Ga", 0.5, 0.5, 0.2593], ["Ga", 0.75, 0.75, 0.2593], ["As", 0.125, 0.375, 0.2161], ["As", 0.375, 0.125, 0.2161], ["As", 0.125, 0.875, 0.2161], ["As", 0.375, 0.625, 0.2161], ["As", 0.625, 0.375, 0.2161], ["As", 0.875, 0.125, 0.2161], ["As", 0.625, 0.875, 0.2161], ["As", 0.875, 0.625, 0.2161], ["Ga", 0.0, 0.25, 0.1729], ["Ga", 0.25, 0.0, 0.1729], ["Ga", 0.0, 0.75, 0.1729], ["Ga", 0.25, 0.5, 0.1729], ["Ga", 0.5, 0.25, 0.1729], ["Ga", 0.75, 0.0, 0.1729], ["Ga", 0.5, 0.75, 0.1729], ["Ga", 0.75, 0.5, 0.1729], ["As", 0.125, 0.125, 0.1297], ["As", 0.375, 0.375, 0.1297], ["As", 0.125, 0.625, 0.1297], ["As", 0.375, 0.875, 0.1297], ["As", 0.625, 0.125, 0.1297], ["As", 0.875, 0.375, 0.1297], ["As", 0.625, 0.625, 0.1297], ["As", 0.875, 0.875, 0.1297], ["Ga", 0.0026, 0.9987, 0.0836], ["Ga", 0.249, 0.2517, 0.0875], ["Ga", 0.9979, 0.5035, 0.0865], ["Ga", 0.2517, 0.7536, 0.083], ["Ga", 0.5021, 0.0, 0.0837], ["Ga", 0.7468, 0.2537, 0.0868], ["Ga", 0.4929, 0.5107, 0.0868], ["Ga", 0.7459, 0.7568, 0.0857], ["As", 0.1255, 0.3792, 0.0447], ["As", 0.3833, 0.1425, 0.0425], ["As", 0.1352, 0.8821, 0.0364], ["As", 0.3829, 0.6348, 0.038], ["As", 0.6257, 0.3926, 0.0457], ["As", 0.8658, 0.1287, 0.0424], ["As", 0.6307, 0.8786, 0.0367], ["As", 0.8737, 0.6338, 0.0426], ["Ga", 0.01, 0.2395, 0.0045], ["Ga", 0.2439, 0.05, 0.9972], ["Ga", 0.977, 0.7723, 0.998], ["Ga", 0.2643, 0.489, 0.0012], ["Ga", 0.484, 0.3019, 0.0014], ["Ga", 0.7703, 0.9935, 0.9919], ["Ga", 0.5318, 0.7386, 0.9891], ["Ga", 0.7274, 0.5309, 0.0005], ["Y", 0.3148, 0.4406, 0.6884], ["Y", 0.4784, 0.7151, 0.7293], ["Sm", 0.1695, 0.7937, 0.6704], ["O", 0.6885, 0.368, 0.7246], ["Y", 0.7776, 0.7599, 0.6764], ["O", 0.7096, 0.3341, 0.8848], ["O", 0.4907, 0.3486, 0.669], ["O", 0.6545, 0.6244, 0.7182], ["O", 0.1114, 0.8884, 0.7257], ["O", 0.3658, 0.3821, 0.9731], ["O", 0.5707, 0.2509, 0.9571], ["O", 0.7588, 0.2811, 0.5568], ["Y", 0.1298, 0.2101, 0.6515], ["Sm", 0.0073, 0.9113, 0.9193], ["Sm", 0.3055, 0.974, 0.6089], ["Sm", 0.4397, 0.1796, 0.9154], ["Y", 0.8606, 0.7249, 0.8489], ["O", 0.09, 0.3736, 0.6894], ["O", 0.4444, 0.3622, 0.5518], ["O", 0.3102, 0.2897, 0.8886], ["Y", 0.3498, 0.4188, 0.8044], ["O", 0.4165, 0.5896, 0.7783], ["Y", 0.2304, 0.5708, 0.6083], ["O", 0.1464, 0.1458, 0.7117], ["Y", 0.0857, 0.0425, 0.8199], ["O", 0.896, 0.3955, 0.7883], ["O", 0.1588, 0.355, 0.7985], ["O", 0.1809, 0.5975, 0.6736], ["Y", 0.2117, 0.3248, 0.5525], ["O", 0.7985, 0.7484, 0.7858], ["O", 0.6258, 0.1487, 0.6354], ["O", 0.6657, 0.6465, 0.6302], ["Y", 0.6763, 0.5394, 0.9015], ["O", 0.5848, 0.4779, 0.4825], ["Sm", 0.6065, 0.2827, 0.5171], ["Y", 0.7153, 0.7081, 0.5698], ["O", 0.6268, 0.6196, 0.9681], ["O", 0.9671, 0.049, 0.4816], ["O", 0.7906, 0.3071, 0.4768], ["O", 0.236, 0.5552, 0.8475], ["O", 0.7894, 0.4588, 0.9547], ["O", 0.1272, 0.6482, 0.4621], ["O", 0.8895, 0.556, 0.8807], ["Y", 0.5183, 0.6683, 0.8318], ["O", 0.8556, 0.0314, 0.5572], ["O", 0.8601, 0.8892, 0.8818], ["O", 0.9767, 0.1228, 0.7714], ["O", 0.3601, 0.1097, 0.6577], ["O", 0.3544, 0.8567, 0.6928], ["Y", 0.0403, 0.613, 0.5301], ["O", 0.1726, 0.8305, 0.8949], ["O", 0.0257, 0.6423, 0.8085], ["O", 0.671, 0.7297, 0.8729], ["O", 0.8737, 0.8765, 0.4397], ["Sm", 0.4831, 0.7431, 0.6305], ["Y", 0.0457, 0.298, 0.7523], ["O", 0.6178, 0.1539, 0.4571], ["O", 0.4775, 0.0221, 0.8806], ["O", 0.6053, 0.8415, 0.6927], ["O", 0.328, 0.9313, 0.545], ["O", 0.7328, 0.0571, 0.9409], ["O", 0.9604, 0.2927, 0.9535], ["O", 0.062, 0.0825, 0.8844], ["O", 0.9724, 0.4915, 0.4843], ["O", 0.5349, 0.8225, 0.7803], ["Y", 0.7619, 0.2604, 0.9415], ["O", 0.2649, 0.3738, 0.6231], ["O", 0.0932, 0.4053, 0.8956], ["O", 0.8546, 0.8882, 0.7213], ["O", 0.2871, 0.7572, 0.6138], ["Y", 0.9959, 0.5372, 0.668], ["Y", 0.361, 0.0964, 0.5182], ["Y", 0.7074, 0.3405, 0.8207], ["Y", 0.8768, 0.4083, 0.5864], ["O", 0.039, 0.537, 0.5969], ["O", 0.6808, 0.5266, 0.8204], ["Y", 0.4195, 0.5337, 0.5193], ["Y", 0.7802, 0.5154, 0.4831], ["Y", 0.4538, 0.9763, 0.8138], ["O", 0.024, 0.2887, 0.5634], ["O", 0.2363, 0.232, 0.4919], ["O", 0.3097, 0.0584, 0.944], ["O", 0.7725, 0.8627, 0.6151], ["Sm", 0.1304, 0.2265, 0.9178], ["O", 0.5255, 0.3044, 0.8026], ["O", 0.3746, 0.4085, 0.4586], ["O", 0.4927, 0.8219, 0.9442], ["O", 0.6631, 0.8753, 0.5355], ["O", 0.4826, 0.5332, 0.8802], ["O", 0.0381, 0.8648, 0.816], ["O", 0.2822, 0.1593, 0.5789], ["Y", 0.8447, 0.895, 0.5057], ["O", 0.7529, 0.7077, 0.4796], ["O", 0.9079, 0.625, 0.7172], ["Sm", 0.7782, 0.5502, 0.7619], ["Y", 0.9786, 0.0322, 0.7131], ["O", 0.1211, 0.973, 0.6343], ["Sm", 0.6992, 0.9199, 0.7643], ["O", 0.4485, 0.9752, 0.4746], ["Sm", 0.9789, 0.7698, 0.7594], ["O", 0.5137, 0.6726, 0.5607], ["O", 0.9532, 0.7851, 0.5459], ["Y", 0.5347, 0.0149, 0.68], ["O", 0.4381, 0.5922, 0.6718], ["Sm", 0.9872, 0.5147, 0.9381], ["Y", 0.6248, 0.4922, 0.6725], ["O", 0.1864, 0.5401, 0.956], ["Y", 0.7596, 0.2306, 0.6768], ["O", 0.9813, 0.7527, 0.6477], ["Sm", 0.4708, 0.8325, 0.519], ["O", 0.6858, 0.0996, 0.7181], ["O", 0.3535, 0.3491, 0.7424], ["O", 0.9046, 0.911, 0.9785], ["O", 0.5037, 0.929, 0.6143], ["O", 0.1172, 0.138, 0.9796], ["Y", 0.9584, 0.8966, 0.6023], ["O", 0.3812, 0.8098, 0.8469], ["O", 0.372, 0.7014, 0.4837], ["Y", 0.2787, 0.0151, 0.7291], ["O", 0.8205, 0.554, 0.5468], ["Y", 0.192, 0.7444, 0.8377], ["Y", 0.3535, 0.8903, 0.91], ["Y", 0.6666, 0.0206, 0.5841], ["Sm", 0.3021, 0.4784, 0.9058], ["Y", 0.445, 0.2441, 0.6138], ["O", 0.4615, 0.064, 0.745], ["O", 0.2629, 0.0075, 0.7965], ["O", 0.5317, 0.1316, 0.5496], ["Y", 0.5229, 0.2553, 0.7395], ["O", 0.8163, 0.4219, 0.6484], ["O", 0.6576, 0.9917, 0.8241], ["O", 0.2287, 0.5257, 0.5424], ["Y", 0.0415, 0.4704, 0.8359], ["Sm", 0.673, 0.9293, 0.8887], ["O", 0.9921, 0.7132, 0.9464], ["O", 0.9372, 0.1605, 0.664], ["Sm", 0.9086, 0.1897, 0.5223]]}, "structure_after_r2scan": {"lattice_angstrom": [[11.336, 0.0, 0.0], [0.0, 11.336, 0.0], [0.0, 0.0, 32.784]], "sites_fractional": [["Ga", 0.9864, 0.9771, 0.4296], ["Ga", 0.2666, 0.2796, 0.4397], ["Ga", 0.0316, 0.5244, 0.4338], ["Ga", 0.2559, 0.7035, 0.4407], ["Ga", 0.5199, 0.0276, 0.4302], ["Ga", 0.7364, 0.2234, 0.4297], ["Ga", 0.4935, 0.4632, 0.4304], ["Ga", 0.7637, 0.752, 0.4238], ["As", 0.1285, 0.3757, 0.3924], ["As", 0.3718, 0.1365, 0.3915], ["As", 0.1445, 0.8669, 0.3958], ["As", 0.3841, 0.6138, 0.3895], ["As", 0.6323, 0.366, 0.3864], ["As", 0.8791, 0.1204, 0.3879], ["As", 0.6206, 0.8758, 0.3888], ["As", 0.8829, 0.614, 0.3867], ["Ga", 0.0006, 0.2523, 0.3465], ["Ga", 0.251, 0.0004, 0.3485], ["Ga", 0.0094, 0.7556, 0.3477], ["Ga", 0.2514, 0.4984, 0.346], ["Ga", 0.4965, 0.248, 0.3448], ["Ga", 0.7494, 0.9978, 0.3453], ["Ga", 0.4972, 0.7498, 0.3459], ["Ga", 0.7511, 0.4984, 0.3441], ["As", 0.125, 0.125, 0.3026], ["As", 0.375, 0.375, 0.3026], ["As", 0.125, 0.625, 0.3026], ["As", 0.375, 0.875, 0.3026], ["As", 0.625, 0.125, 0.3026], ["As", 0.875, 0.375, 0.3026], ["As", 0.625, 0.625, 0.3026], ["As", 0.875, 0.875, 0.3026], ["Ga", 0.0, 0.0, 0.2593], ["Ga", 0.25, 0.25, 0.2593], ["Ga", 0.0, 0.5, 0.2593], ["Ga", 0.25, 0.75, 0.2593], ["Ga", 0.5, 0.0, 0.2593], ["Ga", 0.75, 0.25, 0.2593], ["Ga", 0.5, 0.5, 0.2593], ["Ga", 0.75, 0.75, 0.2593], ["As", 0.125, 0.375, 0.2161], ["As", 0.375, 0.125, 0.2161], ["As", 0.125, 0.875, 0.2161], ["As", 0.375, 0.625, 0.2161], ["As", 0.625, 0.375, 0.2161], ["As", 0.875, 0.125, 0.2161], ["As", 0.625, 0.875, 0.2161], ["As", 0.875, 0.625, 0.2161], ["Ga", 0.0, 0.25, 0.1729], ["Ga", 0.25, 0.0, 0.1729], ["Ga", 0.0, 0.75, 0.1729], ["Ga", 0.25, 0.5, 0.1729], ["Ga", 0.5, 0.25, 0.1729], ["Ga", 0.75, 0.0, 0.1729], ["Ga", 0.5, 0.75, 0.1729], ["Ga", 0.75, 0.5, 0.1729], ["As", 0.125, 0.125, 0.1297], ["As", 0.375, 0.375, 0.1297], ["As", 0.125, 0.625, 0.1297], ["As", 0.375, 0.875, 0.1297], ["As", 0.625, 0.125, 0.1297], ["As", 0.875, 0.375, 0.1297], ["As", 0.625, 0.625, 0.1297], ["As", 0.875, 0.875, 0.1297], ["Ga", 0.0011, 0.9968, 0.0842], ["Ga", 0.2489, 0.2494, 0.0875], ["Ga", 0.9979, 0.5016, 0.0871], ["Ga", 0.2513, 0.7512, 0.0836], ["Ga", 0.502, 0.9983, 0.0842], ["Ga", 0.7472, 0.2515, 0.0874], ["Ga", 0.4911, 0.5113, 0.0873], ["Ga", 0.7458, 0.7543, 0.086], ["As", 0.1206, 0.3735, 0.0456], ["As", 0.3773, 0.1316, 0.0434], ["As", 0.1274, 0.8726, 0.0383], ["As", 0.3776, 0.6305, 0.0381], ["As", 0.6192, 0.3845, 0.0487], ["As", 0.8597, 0.12, 0.0435], ["As", 0.6265, 0.8725, 0.0377], ["As", 0.8669, 0.6229, 0.0441], ["Ga", 0.005, 0.2298, 0.0066], ["Ga", 0.2358, 0.0315, 0.9996], ["Ga", 0.9699, 0.7596, 0.0001], ["Ga", 0.2605, 0.4792, 0.0022], ["Ga", 0.479, 0.2905, 0.0049], ["Ga", 0.7668, 0.9807, 0.9928], ["Ga", 0.5279, 0.7316, 0.99], ["Ga", 0.7175, 0.5179, 0.0028], ["Y", 0.3074, 0.4151, 0.6857], ["Y", 0.4679, 0.6932, 0.7275], ["Sm", 0.1577, 0.769, 0.6699], ["O", 0.6788, 0.3505, 0.7207], ["Y", 0.7654, 0.7391, 0.6753], ["O", 0.6868, 0.3107, 0.8877], ["O", 0.4808, 0.326, 0.6661], ["O", 0.6401, 0.6028, 0.7149], ["O", 0.1082, 0.8743, 0.7255], ["O", 0.3659, 0.3744, 0.9764], ["O", 0.5682, 0.2287, 0.9636], ["O", 0.7491, 0.2454, 0.559], ["Y", 0.1005, 0.2024, 0.6463], ["Sm", 0.9946, 0.8805, 0.9161], ["Sm", 0.2881, 0.9545, 0.6072], ["Sm", 0.4371, 0.1511, 0.9195], ["Y", 0.8283, 0.6821, 0.8467], ["O", 0.0581, 0.352, 0.6868], ["O", 0.4291, 0.3466, 0.5525], ["O", 0.3024, 0.2609, 0.8925], ["Y", 0.336, 0.3925, 0.8], ["O", 0.4061, 0.5628, 0.7758], ["Y", 0.2137, 0.5469, 0.6068], ["O", 0.1332, 0.1314, 0.7061], ["Y", 0.0812, 0.0235, 0.8156], ["O", 0.8797, 0.3611, 0.7904], ["O", 0.1429, 0.3261, 0.7957], ["O", 0.1661, 0.5679, 0.6718], ["Y", 0.2045, 0.3082, 0.5515], ["O", 0.7821, 0.7297, 0.7838], ["O", 0.6121, 0.1272, 0.6322], ["O", 0.6589, 0.6259, 0.6281], ["Y", 0.6571, 0.5168, 0.9046], ["O", 0.5757, 0.4679, 0.4821], ["Sm", 0.5981, 0.2662, 0.5162], ["Y", 0.7082, 0.6864, 0.5674], ["O", 0.6196, 0.6091, 0.9706], ["O", 0.975, 0.0204, 0.4833], ["O", 0.7867, 0.2935, 0.4778], ["O", 0.2242, 0.5231, 0.843], ["O", 0.7722, 0.4367, 0.9581], ["O", 0.1182, 0.6397, 0.4615], ["O", 0.8685, 0.5242, 0.8825], ["Y", 0.5037, 0.6423, 0.8303], ["O", 0.8507, 0.0062, 0.5559], ["O", 0.8438, 0.8475, 0.8788], ["O", 0.9674, 0.0939, 0.7667], ["O", 0.3555, 0.0876, 0.6571], ["O", 0.3472, 0.8392, 0.6887], ["Y", 0.0382, 0.5979, 0.5273], ["O", 0.1655, 0.79, 0.897], ["O", 0.0011, 0.6158, 0.8115], ["O", 0.6476, 0.7009, 0.8744], ["O", 0.8686, 0.8671, 0.4377], ["Sm", 0.472, 0.7216, 0.6276], ["Y", 0.0281, 0.271, 0.7492], ["O", 0.6165, 0.1391, 0.4563], ["O", 0.457, 0.9949, 0.8798], ["O", 0.5955, 0.8226, 0.6935], ["O", 0.3058, 0.9151, 0.5411], ["O", 0.7261, 0.0382, 0.9414], ["O", 0.9496, 0.2731, 0.9554], ["O", 0.0536, 0.0547, 0.8808], ["O", 0.9648, 0.4779, 0.4833], ["O", 0.5181, 0.7955, 0.7802], ["Y", 0.7523, 0.2404, 0.9437], ["O", 0.2483, 0.3523, 0.6222], ["O", 0.0831, 0.3828, 0.895], ["O", 0.846, 0.8691, 0.7187], ["O", 0.2704, 0.732, 0.6107], ["Y", 0.9768, 0.5179, 0.6647], ["Y", 0.343, 0.079, 0.5146], ["Y", 0.6945, 0.3212, 0.824], ["Y", 0.8625, 0.3872, 0.5835], ["O", 0.0236, 0.5175, 0.5934], ["O", 0.675, 0.5101, 0.8222], ["Y", 0.4098, 0.5176, 0.5183], ["Y", 0.7706, 0.5016, 0.4791], ["Y", 0.4379, 0.9514, 0.8126], ["O", 0.0194, 0.2646, 0.569], ["O", 0.2213, 0.2208, 0.4903], ["O", 0.2957, 0.027, 0.946], ["O", 0.7576, 0.8486, 0.6159], ["Sm", 0.1208, 0.1984, 0.9179], ["O", 0.5182, 0.2882, 0.8], ["O", 0.3701, 0.3935, 0.4584], ["O", 0.4944, 0.8143, 0.944], ["O", 0.6595, 0.8558, 0.5343], ["O", 0.4718, 0.5129, 0.8808], ["O", 0.0498, 0.843, 0.8151], ["O", 0.27, 0.1413, 0.5769], ["Y", 0.839, 0.8731, 0.5038], ["O", 0.75, 0.694, 0.477], ["O", 0.8978, 0.6005, 0.7163], ["Sm", 0.7643, 0.5179, 0.7588], ["Y", 0.9733, 0.0079, 0.707], ["O", 0.0988, 0.9488, 0.635], ["Sm", 0.682, 0.9061, 0.7613], ["O", 0.438, 0.9638, 0.4719], ["Sm", 0.9683, 0.7497, 0.7597], ["O", 0.5061, 0.6515, 0.5592], ["O", 0.9318, 0.7556, 0.5463], ["Y", 0.5256, 0.9936, 0.6764], ["O", 0.4251, 0.5678, 0.6711], ["Sm", 0.9735, 0.4918, 0.9401], ["Y", 0.612, 0.4716, 0.6689], ["O", 0.1776, 0.5229, 0.9574], ["Y", 0.7456, 0.2123, 0.6719], ["O", 0.9626, 0.7264, 0.6464], ["Sm", 0.4617, 0.8189, 0.518], ["O", 0.6708, 0.0884, 0.7147], ["O", 0.3433, 0.3189, 0.7392], ["O", 0.9003, 0.8978, 0.9799], ["O", 0.4931, 0.9103, 0.6099], ["O", 0.1165, 0.1309, 0.9843], ["Y", 0.9416, 0.8733, 0.6012], ["O", 0.3657, 0.7835, 0.8465], ["O", 0.3606, 0.6826, 0.4832], ["Y", 0.272, 0.0055, 0.7245], ["O", 0.7912, 0.523, 0.544], ["Y", 0.1797, 0.7141, 0.8382], ["Y", 0.3417, 0.8619, 0.9101], ["Y", 0.6597, 0.0044, 0.581], ["Sm", 0.2899, 0.4553, 0.9053], ["Y", 0.4345, 0.2195, 0.6114], ["O", 0.4583, 0.0374, 0.7431], ["O", 0.2578, 0.0048, 0.7924], ["O", 0.5142, 0.1102, 0.5476], ["Y", 0.5184, 0.2315, 0.7373], ["O", 0.802, 0.4033, 0.6449], ["O", 0.6375, 0.9718, 0.8242], ["O", 0.2183, 0.5071, 0.5408], ["Y", 0.0287, 0.4402, 0.8347], ["Sm", 0.6549, 0.9011, 0.8901], ["O", 0.9794, 0.6927, 0.95], ["O", 0.9182, 0.1384, 0.6602], ["Sm", 0.9101, 0.1688, 0.5213]]}, "definitions": "The barrier for holes is the channel's valence edge less the insulator's, and that for electrons is the insulator's conduction edge less the channel's. By our own rule, the glass's valence edge passes over one filled level for every 20 anions, which in oxides usually puts it 0.2 to 0.7 eV under the highest, and with nitrogen can put it further. Its conduction edge passes over up to as many empty levels that are spread over fewer than ten atoms.", "run_times": ["r²SCAN and HSE06 on the channel's crystal in our DFT code (8 atoms): 46 s on 16 vCPUs (Intel Xeon).", "melt, quench and vibrations of the glass with PET-MAD, 6 runs (100 atoms): 1,070 to 2,047 s each on 4 vCPUs (AMD EPYC, Intel Xeon).", "r²SCAN relaxation of the glass in our DFT code, 6 runs (100 atoms): 304 to 587 s each on 16 vCPUs (AMD EPYC, Intel Xeon).", "levels of the glass in our DFT code, once with HSE06 and twice with dielectric-dependent PBE0, 6 runs (100 atoms): 270 to 549 s each on 16 vCPUs (AMD EPYC, Intel Xeon).", "melt and quench of the insulator on the channel with PET-MAD, 10 runs (225 atoms): 669 to 1,077 s each on 16 vCPUs (AMD EPYC, Intel Xeon).", "r²SCAN relaxation of the stack in our DFT code, 10 runs (225 atoms): 293 to 759 s each on 16 vCPUs (AMD EPYC, Intel Xeon)."]}